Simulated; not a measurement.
{"formula": "MgCr2Se4", "space_group": "Fd-3m", "property": "lattice thermal conductivity", "of": {"temperature_K": 600}, "method": {"name": "the phonons' Boltzmann equation with three-phonon, four-phonon and isotope scattering but none by spins, and wave-like tunnelling between branches, on forces from r²SCAN", "program": "The DFT code, phono3py 4.13 and FourPhonon 1.3, with our own scripts for the force constants", "known_error": "In our test of r²SCAN near 300 K on 44 crystals that are bonded in three dimensions, it lay typically 13% above single crystals' measured values and 50% above polycrystals', and one in ten was off by a factor of 2. None of those was a metal or a magnet, or held hydrogen."}, "notes": ["The crystal is taken as perfectly ordered, and any mixing of its elements on one kind of site, as in a solid solution, would usually lower the conductivity, and greatly if their masses differ widely.", "The conductivity is a mean over directions, for the perfect lattice as it is at 0 K, whether or not that survives to this temperature.", "The force constants were fitted to the forces in 44 randomly displaced supercells, with Born charges found by perturbation theory with PBEsol+U, on the crystal as relaxed in that, with a U of 2.8 eV on Cr.", "The forces are those of the ferromagnetic state that was calculated, at 0 K. Heat that the spins carry is left out, and so is their scattering of phonons. That scattering would lower the lattice's part, above all where the spins are disordered. In our test at 300 K, MnF₂, MnO and MnTe, and NiO and Fe₂O₃ with a U, came out at 0.7 to 1.4 times their measured conductivities, but Cr₂O₃ at 3.4 times.", "The strongest bonds set the cubic forces' share, which says little of a loosely held atom.", "The carriers' medians are weighted by the heat that each mode carries, and that of the free path needn't be the product of the other two. These medians follow whichever modes still carry the heat, so more scattering can raise them.", "Branches are counted from the lowest at each wavevector.", "The phonons' mesh has 729 wavevectors, and a listed mode's share of the heat is that of all its equivalent wavevectors together. The modes nearest Γ also stand for the longer waves that the mesh misses, so their shares, and those of the lowest frequencies, depend on the mesh.", "Tunnelling between branches is in the conductivity, and is left out of the shares of the heat and of the medians.", "The heat capacity and the diffusivity too are the vibrations' alone.", "Wavevectors q are in the reciprocal axes of the conventional cell.", "The remaining notes are on the crystal's structure and ground state.", "r²SCAN can choose the wrong magnetic order, or give one to a crystal that really has none."], "caution": "The crystal's structure or ground state is in some doubt; see the notes after the results.", "structure": {"origin_choice": 2, "cell": {"a": 10.717}, "sites": [["Mg", "8a", 0.125, 0.125, 0.125], ["Cr", "16d", 0.5, 0.5, 0.5], ["Se", "32e", 0.2623, 0.2623, 0.2623]], "relaxed_in": "r²SCAN", "starting_structure": "a calculated one from the Materials Project"}, "values": {"conductivity_W_per_m_K": 6.2, "isotopically_pure_conductivity_W_per_m_K": 6.3, "conductivity_in_100_nm_grains_W_per_m_K": 3.5, "frequency_below_which_heat_is_carried_in_100_nm_grains_cm-1": {"50%": 58, "90%": 122}, "percent_of_heat_by_the_lowest_three_branches_in_100_nm_grains": 69, "lattice_thermal_diffusivity_mm2_per_s": 3.3, "isochoric_heat_capacity_MJ_per_m3_K": 1.85, "heat_carriers": {"median_free_path_nm": 61, "median_speed_km_per_s": 2.5, "median_lifetime_ps": 24, "percent_of_heat_capacity_that_carries_half_the_heat": 0.92}, "frequency_below_which_heat_is_carried_cm-1": {"50%": 48, "90%": 105}, "percent_of_heat_by_frequency_cm-1": {"0 to 20": 13, "20 to 40": 26, "40 to 60": 31, "60 to 80": 12, "80 to 100": 6, "100 to 120": 7, "120 to 140": 2, "over 140": 4}, "percent_of_heat_by_branch": {"1": 23, "2": 33, "3": 25, "4": 0, "5": 3, "6": 5, "7 to 42": 11}, "modes_that_carry_the_most_heat": [{"branch": 3, "at": "q = (1/9, 1/9, 1/9)", "equivalent_wavevectors": 8, "frequency_cm-1": 30, "speed_km_per_s": 5.0, "lifetime_ps": 63, "percent_of_heat": 7.0}, {"branch": 3, "at": "q = (1/3, 1/9, 1/9)", "equivalent_wavevectors": 24, "frequency_cm-1": 53, "speed_km_per_s": 4.3, "lifetime_ps": 27, "percent_of_heat": 4.8}, {"branch": 3, "at": "q = (2/9, 2/9, 0)", "equivalent_wavevectors": 12, "frequency_cm-1": 47, "speed_km_per_s": 4.4, "lifetime_ps": 35, "percent_of_heat": 3.6}, {"branch": 2, "at": "q = (1/3, 1/9, 1/9)", "equivalent_wavevectors": 24, "frequency_cm-1": 30, "speed_km_per_s": 2.5, "lifetime_ps": 56, "percent_of_heat": 3.4}, {"branch": 2, "at": "q = (2/9, 2/9, 0)", "equivalent_wavevectors": 12, "frequency_cm-1": 28, "speed_km_per_s": 2.8, "lifetime_ps": 81, "percent_of_heat": 3.3}, {"branch": 2, "at": "q = (1/9, 1/9, 1/9)", "equivalent_wavevectors": 8, "frequency_cm-1": 14, "speed_km_per_s": 2.2, "lifetime_ps": 140, "percent_of_heat": 3.1}, {"branch": 1, "at": "q = (1/9, 1/9, 1/9)", "equivalent_wavevectors": 8, "frequency_cm-1": 14, "speed_km_per_s": 2.2, "lifetime_ps": 140, "percent_of_heat": 3.1}, {"branch": 2, "at": "q = (2/9, 0, 0)", "equivalent_wavevectors": 6, "frequency_cm-1": 20, "speed_km_per_s": 2.8, "lifetime_ps": 110, "percent_of_heat": 2.8}], "heat_capacity_weighted_anharmonic_linewidth_percent_of_frequency": 1.3, "cubic_forces_at_classical_thermal_displacements_percent_of_harmonic": 24, "four_phonon_percent_of_heat_carrying_phonons_scattering": 10, "tunnelling_percent_of_conductivity": 4}, "ground_state": {"method": "r²SCAN", "program": "dft", "energy_above_hull_meV_per_atom": 0, "magnetic_order": "ferromagnetic"}, "notes_on_the_results": {"notes": ["The conductivity would be 12% higher without four-phonon scattering, and 1% lower in the relaxation-time approximation.", "Our own correction for the longest sound waves, which phono3py's mesh samples poorly, gives 11% of the conductivity.", "The grains' walls are taken to scatter every phonon. The conductivity in grains includes 0.20 W/(m K) of tunnelling, which was calculated again with the walls' scattering added to the modes' widths.", "Tunnelling isn't calculated again for the mean values without four-phonon scattering and with one isotope of each element, but is held at 0.23 W/(m K).", "By the fitted force constants, the lowest optical mode at Γ is 90 cm⁻¹, with 75% of its kinetic energy on Se and 25% on Cr; and the lowest mode of the waves that double the cell, at L, is 48 cm⁻¹, moving the atoms mostly across the wavevector, with 74% of its kinetic energy on Se and 23% on Cr. A mode can be low because its atoms are heavy, so these shares needn't show which atom is held most loosely.", "A separate calculation of its harmonic spectrum, by frozen waves, found no imaginary mode at its own wavevectors.", "The remaining notes are on the crystal's structure and ground state.", "Without a U, the gap in r²SCAN of a compound with moments on an open d shell can be several times too narrow."]}, "run_times": {"this_property": ["Drawing of randomly displaced supercells: 1 s on 4 vCPUs (AMD EPYC).", "r²SCAN single point, 48 runs (spin-polarised): from 25 s (42 atoms, 9 k-points) to 1.7 min (70 atoms, 12 k-points) on 16 vCPUs, summing to 39 min.", "PBEsol+U single point, 3 runs (14 atoms, spin-polarised): from 8 s (3×3×3 k-mesh) to 16 s (128 k-points) on 4 vCPUs (AMD EPYC), summing to 35 s.", "PBEsol+U relaxation (14 atoms, 4×4×4 k-mesh, spin-polarised, 5 steps): 21 s on 4 vCPUs (AMD EPYC).", "PBEsol+U single point with band energies, 3 runs (14 atoms, 5×5×5 k-mesh, spin-polarised): from 18 s (bands at 17 k-points) to 25 s (bands at 33 k-points) on 4 vCPUs (AMD EPYC), summing to 61 s.", "PBEsol+U DFPT permittivity and Born charges with their ground state (14 atoms, 4×4×4 k-mesh, further k-points of its own for the field's response, spin-polarised): 33 s on 16 vCPUs (AMD EPYC).", "phono3py and FourPhonon, phonon Boltzmann transport with three-phonon scattering and randomly sampled four-phonon processes, after a fit of force constants to given forces (14 atoms, 729 three-phonon q-points): 2.4 min on 16 vCPUs (AMD EPYC).", "Together these used 11 vCPU-hours."]}}